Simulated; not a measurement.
{"material": "amorphous SiO₂/largely crystalline HfO₂ with an oxide layer of 50% Mo and 50% Ta", "family": "dipole layers between amorphous silica and largely crystalline hafnia", "design": {"dopant": "Mo", "codopant": "Ta", "share": 50}, "added_cations_1e14_per_cm2": {"Mo": 3.63, "Ta": 3.63}, "method": "Learned potentials made this structure. NEP89 quenched the two films, and PET-MAD relaxed them, and then, with every mass set to 25 u, melted the middle of the stack at 5000 K, held it at 3200 K for 4.5 ps, cooled it to 1400 K in 9 ps and then to 100 K, and relaxed it. r²SCAN at 500 eV (PAW, Γ point, dipole correction) then relaxed it for up to 12 steps, towards 0.12 eV/Å. Atoms tagged 0 stayed where the potentials put them, and those tagged 2 moved as one body. The undoped stacks' and crystalline oxides' values were calculated beforehand in the DFT code, with the same PAW files. A threshold shift is the vacuum step of a blank, which is the same stack with a layer of HfO₂, less this stack's.", "check_against_measurements": "This method missed its check: for six elements, differences between mean shifts were 0.32 V off, where 0.25 was allowed and predicting no change gives 0.44. That supports a large change's direction, and not its size. The other quantities are unchecked. No measured shift was compared for Mo.", "limits": "There is no silicon channel, gate metal or fixed charge, and the layer was put at the interface by hand. The potentials have no explicit long-range electrostatics. PET-MAD's energies favour large dipoles more than r²SCAN's do, so it probably exaggerates differences between layers. The slab's free faces can set its gap. The melt's height is fixed by an assumed volume for each oxide, which the added thickness mostly repeats.", "note": "This is one small glass. Its step scatters from glass to glass by 0.6 to 1.2 V, depending on the layer, so only the mean of many is a prediction. A state's shares are as the DFT code divides it among the atoms, and another division would give other shares.", "zero_of_the_shifts": "The blank only adds HfO₂ to HfO₂, which should shift nothing, yet its vacuum step lies 0.26 ± 0.05 V from that of the stack with no layer, for an unknown cause. So the zero of these shifts is unsure by about that much, and those from the blank were mostly more negative than the measured ones.", "threshold_shift_of_all_cells_V": {"mean": -0.344, "standard_error": 0.074, "cells": 125, "mean_from_the_stack_with_no_layer": -0.078}, "r2SCAN": {"vacuum_step_hafnia_less_silica_eV": -0.735, "slab_gap_eV": 1.389, "highest_filled_state_shares": {"O": 0.94, "Si": 0.0, "Hf": 0.06, "Mo": 0.0, "Ta": 0.0}, "lowest_empty_state_shares": {"O": 0.39, "Si": 0.0, "Hf": 0.01, "Mo": 0.58, "Ta": 0.01}, "threshold_shift_V": -0.905, "largest_force_left_eV_per_angstrom": 0.094, "dopants": {"Mo": {"effective_coordination_number": 3.82, "oxygen_bond_angstrom": 1.768, "share_of_its_oxygens_on_Si": 0.19, "share_of_its_oxygens_on_Hf": 0.31}, "Ta": {"effective_coordination_number": 5.54, "oxygen_bond_angstrom": 1.97, "share_of_its_oxygens_on_Si": 0.13, "share_of_its_oxygens_on_Hf": 0.7}}, "Si_O_Si_bridges": 45, "oxygens_on_one_Si": 6, "O_O_bonds": 0}, "HSE06_on_that_structure": {"vacuum_step_hafnia_less_silica_eV": -0.755, "slab_gap_eV": 2.369}, "structure_from_the_learned_potentials": {"cell_angstrom": [10.5, 10.5, 30.0], "elements": "O O Si O Si O Si O O O O Si O Si O O Si O O O O O O Si O O O O Si O O O Si Si Si O O Si O O Si O Si O O Si Si O O Si O Si Si O Si Si O O O O O O O O O O O Si O O Si Si O O Hf Hf O O O Hf Hf O O O O Hf Hf O Hf O Hf Hf O O O O O O O Hf Hf O O O O O O O O O Hf Hf O O O Hf Hf O O Hf O Hf O O O O Hf O Hf Hf O Hf Hf O O O O O Hf O Hf O O O O O O Mo Mo O O O O O O O O Ta O O O Mo Ta O Mo O O O Ta O O Ta O O", "tags": "000011001110110101010000001100001000010110110011101011110100011001001010111221221112122122212111212211112111122112121222212221112221122212121221111111111111111111111111111111", "positions_angstrom": [[2.664, 7.051, 7.372], [5.564, 3.476, 7.843], [6.219, 0.589, 6.873], [2.446, 10.055, 8.783], [4.06, 4.243, 11.679], [8.342, 10.03, 10.042], [6.163, 3.412, 6.342], [1.375, 8.033, 5.339], [6.786, 9.988, 13.076], [6.641, 6.575, 9.924], [7.592, 3.508, 20.997], [8.824, 4.387, 7.161], [4.794, 5.707, 11.626], [4.747, 3.302, 14.614], [7.292, 1.156, 7.985], [0.427, 5.722, 11.241], [5.41, 6.345, 5.849], [4.056, 7.192, 9.667], [6.736, 7.254, 5.54], [0.35, 10.259, 10.018], [0.376, 8.959, 7.59], [8.032, 5.595, 7.84], [9.531, 3.603, 8.401], [0.558, 3.048, 8.423], [3.46, 4.846, 8.421], [6.916, 9.828, 6.138], [4.555, 3.478, 13.027], [6.065, 0.427, 10.542], [0.179, 8.973, 5.992], [4.008, 6.889, 5.155], [3.392, 2.081, 8.443], [5.607, 4.732, 5.525], [0.963, 4.177, 11.22], [7.649, 8.38, 6.331], [3.836, 6.4, 8.299], [9.908, 4.815, 6.02], [5.872, 1.86, 5.876], [9.648, 9.917, 11.029], [5.21, 6.528, 7.448], [1.186, 7.813, 9.786], [9.111, 2.164, 11.946], [7.77, 8.082, 7.941], [5.278, 6.964, 10.711], [9.232, 6.821, 9.706], [9.162, 8.438, 5.693], [3.307, 0.58, 7.821], [7.867, 6.788, 8.89], [9.552, 0.599, 12.153], [10.341, 3.227, 11.909], [0.934, 4.253, 5.914], [2.442, 4.292, 11.867], [4.21, 3.451, 8.707], [7.444, 0.854, 9.697], [3.906, 2.127, 15.368], [1.098, 9.24, 9.005], [5.682, 9.953, 11.809], [0.987, 2.714, 5.293], [4.502, 3.457, 10.327], [1.383, 4.032, 7.444], [1.86, 5.415, 5.281], [4.829, 0.07, 7.569], [1.204, 3.325, 9.852], [8.153, 2.091, 10.578], [2.594, 0.757, 6.366], [7.766, 3.491, 6.361], [4.476, 1.608, 19.318], [0.278, 0.039, 5.486], [2.464, 6.873, 5.752], [5.55, 8.38, 11.442], [0.528, 1.597, 7.674], [10.472, 7.166, 10.654], [1.073, 1.298, 6.145], [2.335, 6.872, 20.852], [2.43, 3.578, 20.882], [1.111, 10.182, 19.051], [2.474, 8.721, 24.424], [1.003, 8.724, 23.031], [0.784, 7.222, 14.644], [8.974, 8.732, 22.824], [2.476, 1.719, 24.424], [0.763, 6.87, 19.455], [9.614, 2.204, 18.934], [10.086, 5.178, 19.381], [1.328, 10.472, 24.845], [3.61, 9.144, 15.324], [2.475, 5.217, 24.422], [10.392, 3.47, 23.308], [5.172, 0.168, 17.295], [7.728, 5.222, 24.408], [3.773, 6.97, 24.794], [5.138, 6.971, 23.318], [3.186, 1.491, 20.846], [3.772, 10.47, 24.799], [7.023, 5.416, 15.288], [4.823, 10.423, 21.19], [2.369, 8.388, 18.709], [8.975, 1.721, 22.826], [7.658, 7.268, 20.616], [1.006, 5.22, 23.025], [5.136, 10.471, 23.321], [0.83, 3.477, 19.523], [10.277, 8.66, 19.293], [4.764, 6.818, 21.241], [10.139, 6.995, 21.188], [3.72, 8.725, 22.838], [4.917, 3.707, 21.182], [2.104, 5.234, 18.974], [1.536, 1.577, 19.664], [1.918, 5.14, 16.103], [6.25, 8.722, 23.025], [5.139, 3.47, 23.318], [3.501, 4.754, 17.441], [7.304, 5.067, 19.034], [6.252, 1.719, 23.032], [4.359, 6.843, 16.834], [10.393, 6.971, 23.307], [3.686, 8.526, 20.694], [9.025, 6.974, 24.776], [6.582, 10.469, 24.843], [7.727, 8.722, 24.41], [8.978, 5.223, 22.823], [8.481, 5.447, 20.629], [1.328, 3.471, 24.845], [9.023, 10.474, 24.787], [3.724, 1.718, 22.838], [2.359, 10.088, 20.748], [8.8, 8.864, 20.714], [2.497, 2.983, 17.712], [7.73, 1.72, 24.414], [10.39, 10.474, 23.311], [3.772, 3.467, 24.794], [6.048, 0.094, 19.44], [8.689, 1.807, 20.762], [6.252, 5.222, 23.024], [6.583, 3.475, 24.839], [1.33, 6.968, 24.84], [10.235, 3.27, 21.204], [9.023, 3.473, 24.779], [3.861, 9.007, 17.347], [3.724, 5.217, 22.838], [6.122, 3.639, 19.466], [1.006, 1.722, 23.029], [6.584, 6.973, 24.838], [10.085, 0.099, 21.074], [2.512, 8.266, 12.755], [9.584, 4.89, 15.083], [8.853, 8.539, 14.383], [3.006, 9.624, 13.633], [7.464, 9.395, 14.72], [4.955, 8.842, 19.1], [9.89, 8.4, 11.601], [4.562, 5.157, 19.16], [2.647, 0.184, 17.603], [7.133, 1.853, 18.974], [0.132, 6.831, 17.319], [8.57, 2.619, 16.368], [10.336, 0.233, 17.481], [3.917, 1.705, 17.271], [4.447, 4.738, 15.402], [5.019, 6.925, 13.904], [1.689, 0.17, 13.778], [5.535, 6.452, 15.414], [8.077, 3.642, 14.955], [6.298, 2.985, 14.877], [0.42, 6.034, 15.776], [4.328, 10.465, 12.531], [7.873, 10.016, 18.464], [8.402, 2.716, 13.328], [8.698, 1.004, 17.624], [7.911, 0.21, 15.796], [5.052, 3.302, 17.525], [3.524, 5.251, 20.755], [6.443, 8.212, 15.682], [7.488, 0.013, 20.91]]}, "structure_after_r2SCAN": {"cell_angstrom": [10.5, 10.5, 30.0], "elements": "O O Si O Si O Si O O O O Si O Si O O Si O O O O O O Si O O O O Si O O O Si Si Si O O Si O O Si O Si O O Si Si O O Si O Si Si O Si Si O O O O O O O O O O O Si O O Si Si O O Hf Hf O O O Hf Hf O O O O Hf Hf O Hf O Hf Hf O O O O O O O Hf Hf O O O O O O O O O Hf Hf O O O Hf Hf O O Hf O Hf O O O O Hf O Hf Hf O Hf Hf O O O O O Hf O Hf O O O O O O Mo Mo O O O O O O O O Ta O O O Mo Ta O Mo O O O Ta O O Ta O O", "tags": "000011001110110101010000001100001000010110110011101011110100011001001010111221221112122122212111212211112111122112121222212221112221122212121221111111111111111111111111111111", "positions_angstrom": [[2.664, 7.051, 7.372], [5.564, 3.476, 7.843], [6.219, 0.589, 6.873], [2.446, 10.055, 8.783], [4.068, 4.249, 11.624], [8.321, 10.017, 10.038], [6.163, 3.412, 6.342], [1.375, 8.033, 5.339], [6.714, 10.031, 12.944], [6.632, 6.566, 9.9], [7.407, 3.504, 20.666], [8.824, 4.387, 7.161], [4.799, 5.706, 11.568], [4.701, 3.295, 14.489], [7.292, 1.156, 7.985], [0.421, 5.718, 11.234], [5.41, 6.345, 5.849], [4.036, 7.212, 9.649], [6.736, 7.254, 5.54], [0.331, 10.268, 10.006], [0.376, 8.959, 7.59], [8.032, 5.595, 7.84], [9.531, 3.603, 8.401], [0.558, 3.048, 8.423], [3.46, 4.846, 8.421], [6.916, 9.828, 6.138], [4.62, 3.435, 12.897], [6.038, 0.459, 10.445], [0.179, 8.973, 5.992], [4.008, 6.889, 5.155], [3.392, 2.081, 8.443], [5.607, 4.732, 5.525], [0.964, 4.177, 11.214], [7.649, 8.38, 6.331], [3.836, 6.4, 8.299], [9.908, 4.815, 6.02], [5.872, 1.86, 5.876], [9.632, 9.922, 11.021], [5.21, 6.528, 7.448], [1.166, 7.812, 9.769], [9.088, 2.182, 11.868], [7.77, 8.082, 7.941], [5.27, 6.973, 10.672], [9.219, 6.818, 9.728], [9.162, 8.438, 5.693], [3.307, 0.58, 7.821], [7.872, 6.788, 8.89], [9.501, 0.619, 12.124], [10.347, 3.215, 11.899], [0.934, 4.253, 5.914], [2.454, 4.302, 11.836], [4.21, 3.451, 8.707], [7.45, 0.849, 9.658], [3.757, 2.133, 15.108], [1.091, 9.246, 9.006], [5.62, 9.984, 11.687], [0.987, 2.714, 5.293], [4.52, 3.443, 10.3], [1.383, 4.032, 7.444], [1.86, 5.415, 5.281], [4.829, 0.07, 7.569], [1.205, 3.322, 9.849], [8.177, 2.096, 10.482], [2.594, 0.757, 6.366], [7.766, 3.491, 6.361], [4.31, 1.598, 18.994], [0.278, 0.039, 5.486], [2.464, 6.873, 5.752], [5.547, 8.402, 11.361], [0.528, 1.597, 7.674], [10.47, 7.172, 10.662], [1.073, 1.298, 6.145], [2.166, 6.872, 20.552], [2.249, 3.603, 20.565], [0.9, 10.194, 18.833], [2.313, 8.719, 24.086], [0.843, 8.722, 22.693], [0.727, 7.281, 14.302], [8.814, 8.73, 22.486], [2.315, 1.718, 24.086], [0.605, 6.882, 19.137], [9.456, 2.229, 18.644], [9.933, 5.19, 19.005], [1.168, 10.471, 24.507], [3.363, 9.138, 15.04], [2.314, 5.216, 24.084], [10.231, 3.469, 22.97], [4.971, 0.164, 16.95], [7.568, 5.221, 24.07], [3.612, 6.968, 24.456], [4.977, 6.97, 22.98], [3.023, 1.515, 20.53], [3.611, 10.469, 24.461], [6.862, 5.479, 14.995], [4.67, 10.431, 20.855], [2.194, 8.395, 18.448], [8.814, 1.72, 22.488], [7.507, 7.246, 20.27], [0.846, 5.218, 22.687], [4.975, 10.47, 22.983], [0.673, 3.488, 19.191], [10.088, 8.646, 18.972], [4.604, 6.832, 20.899], [9.975, 6.972, 20.852], [3.56, 8.724, 22.5], [4.741, 3.687, 20.843], [1.956, 5.264, 18.666], [1.368, 1.599, 19.377], [1.769, 5.157, 15.77], [6.09, 8.721, 22.687], [4.978, 3.469, 22.98], [3.319, 4.759, 17.151], [7.169, 5.046, 18.674], [6.092, 1.718, 22.694], [4.169, 6.859, 16.578], [10.233, 6.97, 22.969], [3.518, 8.529, 20.374], [8.865, 6.973, 24.438], [6.421, 10.468, 24.505], [7.567, 8.721, 24.072], [8.818, 5.222, 22.485], [8.344, 5.429, 20.282], [1.167, 3.47, 24.507], [8.863, 10.473, 24.449], [3.564, 1.717, 22.5], [2.207, 10.109, 20.464], [8.606, 8.857, 20.373], [2.29, 3.005, 17.411], [7.569, 1.719, 24.076], [10.229, 10.473, 22.973], [3.612, 3.465, 24.456], [5.887, 0.092, 19.118], [8.511, 1.821, 20.45], [6.092, 5.221, 22.686], [6.422, 3.473, 24.501], [1.17, 6.967, 24.502], [10.051, 3.307, 20.87], [8.862, 3.471, 24.441], [3.654, 9.018, 17.06], [3.564, 5.216, 22.5], [5.957, 3.655, 19.13], [0.846, 1.721, 22.691], [6.423, 6.972, 24.5], [9.94, 0.099, 20.689], [2.444, 8.24, 12.392], [9.434, 5.028, 14.789], [8.713, 8.525, 14.291], [2.846, 9.594, 13.325], [7.328, 9.408, 14.58], [4.785, 8.86, 18.775], [9.882, 8.411, 11.596], [4.412, 5.168, 18.844], [2.456, 0.186, 17.35], [6.964, 1.855, 18.622], [0.039, 6.923, 16.981], [8.597, 2.682, 16.113], [10.19, 0.245, 17.205], [3.71, 1.689, 17.008], [4.325, 4.764, 15.167], [4.847, 7.024, 13.7], [1.5, 0.108, 13.38], [5.37, 6.491, 15.186], [7.982, 3.711, 14.762], [6.232, 2.985, 14.85], [0.312, 6.117, 15.446], [4.237, 10.479, 12.354], [7.73, 10.011, 18.173], [8.256, 2.782, 13.139], [8.564, 1.026, 17.346], [7.778, 0.293, 15.556], [4.844, 3.299, 17.242], [3.357, 5.262, 20.433], [6.263, 8.262, 15.522], [7.317, 0.02, 20.6]]}, "run_times": ["melt and quench of 2 cells with the learned potential PET-MAD, 64 runs (174 atoms): 3,138 to 5,772 s each on 4 vCPUs (AMD EPYC, Intel Xeon).", "r²SCAN relaxation, 128 runs (174 atoms): 139 to 947 s each on 16 vCPUs (AMD EPYC, Intel Xeon).", "HSE06 single point, 4 runs (174 atoms): 534 to 1,585 s each on 16 vCPUs (AMD EPYC, Intel Xeon)."]}